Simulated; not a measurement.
{"formula": "Rb2Cu2PaTe4", "space_group": "C2/m", "property": "altermagnetism and spin splitting", "method": {"name": "r²SCAN+rVV10", "program": "dft", "known_error": "Its classing of a given order agreed with a second analysis for all 137 antiferromagnets in our tests, so it is as sure as the calculated order and structure."}, "notes": ["These values belong to the calculated collinear order, which may well not be the real one, and another order would have others.", "The values leave out spin–orbit coupling.", "The remaining notes are on the crystal's structure and ground state.", "Few compounds of Pa have been made, so a missing competing phase is likelier than usual.", "A partly filled 5f shell has several states in r²SCAN, and a calculation can end in one that is up to 0.1 eV per atom above the lowest, with another gap and another ranking of the magnetic orders.", "The moments on protactinium are the spins alone, without the orbital moment, which opposes the spin and is usually as large or larger. The real moments on protactinium, and their order, may be quite different, or they may vanish.", "With moments on an open 5f shell, the gap in r²SCAN+rVV10 was typically one to two thirds of HSE06's in our tests, both without spin–orbit coupling, which may narrow them.", "With spin–orbit coupling a gap in r²SCAN+rVV10 is usually too narrow, so it needn't be nearer the real one than the gap without.", "r²SCAN+rVV10 can choose the wrong magnetic order, or give one to a crystal that really has none."], "caution": "The crystal's structure or ground state is in some doubt; see the notes after the results.", "values": {"is_altermagnet": false, "largest_spin_moment_within_a_sphere_μB": 1.07}, "structure": {"cell": {"a": 15.967, "b": 4.391, "c": 8.546, "beta": 109.02}, "sites": [["Rb", "4i", 0.1376, 0, 0.5612], ["Cu", "4i", 0.3221, 0, 0.0111], ["Pa", "2a", 0, 0, 0], ["Te", "4i", 0.2014, 0, 0.1717], ["Te", "4i", 0.4788, 0, 0.2398]], "relaxed_in": "r²SCAN+rVV10", "starting_structure": "a calculated one from the Alexandria database"}, "ground_state": {"method": "r²SCAN+rVV10", "program": "dft", "energy_above_hull_meV_per_atom": 0, "magnetic_order": "antiferromagnetic"}, "notes_on_the_results": {"notes": ["In the calculated order, spins are opposed in all of the Pa–Pa pairs at 4.39 Å. The real crystal's pattern can be another.", "It isn't an altermagnet, since a translation takes one spin's atoms to the other's, which makes the two spins' bands the same at every k-point. None of the orders that were searched is one.", "The remaining notes are on the crystal's structure and ground state.", "The pattern of the opposed spins is in doubt, since the order that was lowest in rougher runs seems to lack a change of structure by which the ground state gained.", "Against the structure on which the magnetic orders were first compared, the lowest one's relaxation strains the crystal by up to 2.1% and shifts atoms by up to 0.05 Å.", "The ground state's band edges weren't searched for again with spin–orbit coupling, so its gap with that may be too wide."]}}